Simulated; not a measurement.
{"formula": "Ti2V2Ga", "space_group": "C2/m", "property": "magnetocrystalline anisotropy and orbital moments", "method": {"name": "r²SCAN with spin–orbit coupling, in the projected form, by second variation, summed by tetrahedra, without the spins' canting", "program": "dft", "known_error": "On 20 ferromagnetic metals in our tests, given their measured structures and orders, it had the measured easy direction for 16 and the anisotropy constant within a factor of two for 10, but another order can reverse its sign. r²SCAN has no unique form for spins that can tilt. On 60 random magnets with small cells, in the DFT code but with smearing, older PAW data and coarser k-meshes, the spin–orbit part in its multicollinear form, which we trust less, differed from the projected form's by a median of 21%, and had the other sign for 6."}, "notes": ["The anisotropy is for 0 K, and includes the dipolar energy. We haven't tested the orbital moments against measurements.", "The remaining notes are on the crystal's structure and ground state.", "r²SCAN can give a metal moments that are too large, or that the real one lacks, and can choose the wrong order."], "structure": {"cell": {"a": 13.072, "b": 4.194, "c": 2.807, "beta": 93.21}, "sites": [["Ti", "4i", 0.3926, 0, 0.5399], ["V", "4i", 0.2062, 0, 0.8479], ["Ga", "2a", 0, 0, 0]], "relaxed_in": "r²SCAN", "starting_structure": "a calculated one from the Alexandria database"}, "values": {"anisotropy_constant_MJ_per_m3": 0.014, "anisotropy_energy_meV_per_magnetic_atom": 0.0033, "easy_axis": "b", "hard_axis": "[0.02 0 1]", "direction_is_clear_of_the_k_point_error": true, "orbital_moments_μB": {"spins along b": {"Ti": -0.012, "V": -0.015}, "spins along [1 0 −0.08]": {"Ti": -0.009, "V": -0.014}}}, "ground_state": {"method": "r²SCAN", "program": "dft", "energy_above_hull_meV_per_atom": null, "magnetic_order": "antiferromagnetic"}, "notes_on_the_results": {"notes": ["In the calculated order, spins are opposed in all of the V–V pairs at 2.52 Å and in all at 2.81 Å. The real crystal's pattern can be another.", "Spin–orbit coupling is added to the collinear state by second variation. In r²SCAN the spin moments within atomic spheres are Ti ±0.61, V ±1.23 μB. The magnetic atoms are taken to be those of V.", "The easiest direction is b. Spins along [1 0 −0.08] cost 0.0033 meV per magnetic atom more, and along [0.02 0 1], the hardest, 0.0254. The barrier between the first two is K = 0.0138 MJ/m³, to within about 0.0008 from the k-points and how they are summed.", "In meV per magnetic atom, the energy along [1 0 −0.08] less that along b is made of +0.0100 from spin–orbit coupling in second variation with smearing, +0.0003 from removing the smearing and −0.0070 from the dipolar fields between the atoms (without a sample's shape). Half the change in each element's spin–orbit energy is Ti −0.0006, V +0.0099, Ga +0.0008. That splits what two elements cause together equally between them, and would add up to the first part if second order were exact.", "Orbital moments are means over a site's atoms, projected on orthogonalised (Löwdin) atomic orbitals, in second variation, and positive where parallel to the atom's spin.", "The dipolar part is summed over the spin density of the run without spin–orbit coupling. It leaves out each atom's field on itself, taking an atom to be all the points that lie nearest to it. With touching spheres as the atoms, it would be −0.0080 meV per magnetic atom, in place of −0.0070.", "In its projected form, r²SCAN sees the spin density only along the direction that is being tested, so a tilt of the spins away from that direction has no exchange field. Symmetry lets the spins cant when they lie along some of these directions. The projected form leaves out the energy of that canting, which can exceed the whole anisotropy, and reverse its sign.", "The finest k-mesh has 2,304 points. The directions' energies are summed on it by tetrahedra, which have no smearing but converge more slowly with the k-mesh. The density, the spin and orbital moments and the elements' shares have a Gaussian smearing of 0.1 eV. The PAW data and the cutoff, of 429 eV, are the defaults of the DFT code.", "The remaining notes are on the crystal's structure and ground state.", "The energy above the hull isn't given."]}, "run_times": {"this_property": ["r²SCAN single point (10 atoms, 288 k-points, spin-polarised): 11 s on 8 vCPUs (Intel Xeon).", "NumPy and SciPy, dipolar sum over the spin density: 2 s on 8 vCPUs (Intel Xeon).", "r²SCAN single point with force-theorem magnetic anisotropy, continued from the converged state (10 atoms, 288 k-points, 2,304-point k-mesh for the non-self-consistent bands, spin-polarised): 3.1 min on 8 vCPUs (Intel Xeon).", "Together these used 27 vCPU-minutes."]}}